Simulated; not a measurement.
{"step": "WO2(CH3)Cl* + H* → WO2Cl* + CH4*", "face": "W(110)", "about": "Part of a network of reactions for the thermal atomic layer deposition of W on itself. The slab was cut from the crystal at rev-vdW-DF2's lattice (a = 3.172 Å), and is 6.7 Å thick, with its lowest 50% of atoms held. In rev-vdW-DF2's tests of this slab with Cl, CO and an adatom, a finer k-mesh than the energies' moved an energy of adsorption by up to 0.04 eV (2.1%), a wider cell (where the site was the same) by 0.010 eV (0.5%), and more held layers by 0.02 eV (0.8%), where the percentages are of those energies' mean size.", "method": "Plane-wave PAW DFT in our DFT code. rev-vdW-DF2 made the structures and vibrations, from starts that learned potentials proposed, and r²SCAN+rVV10, optB88-vdW and RPBE are single points on those structures. optB88-vdW is close kin to rev-vdW-DF2, so their agreement shows little, and RPBE has no dispersion, so it binds large fragments too weakly. A star marks what is adsorbed. Each fragment is alone in its cell on a clean face, where a film that grows is crowded and rough. Energies are electronic, with no zero-point energy unless they say so. The slab is W64, with its lowest 32 atoms held, in a cell of 1.14 nm² by 25 Å, with a dipole correction. Its k-mesh is 3×3 for structures and 3×3 for energies, which are extrapolated from a Gaussian smearing of 0.2 eV. Each energy had a search for lower electronic states. rev-vdW-DF2's also tested for a magnet, and the other methods have spin only where it found one. Wavenumbers are with the slab held still, so by the reduced mass the stretch of a bond to one of its atoms is too low, by up to about half where that atom is much the lighter. Reactants and products are each at their lowest found, and apart, from runs that aren't among those timed here. Atoms count as bonded within 1.22 times the sum of their covalent radii plus 0.1 Å, and hollows of different stacking aren't told apart.", "search": "The learned potential PET-MAD began 18 scans and 40 guesses with the bonds half made, and refined the lowest, which it also tried at 24 other places. Another learned potential climbed from 32 copies of the lowest tops. DFT tried 3 of the lowest paths, and a lower one may exist. Moves between sites and conformers are taken to be faster than the step. One calculator jumped between all these structures, which is the likely cause of any warning on its trajectory's energy.", "known_errors": ["Against 15 barriers of small molecules on Ru, Rh, Ir and NiAl, derived from measurements (three are those of functionals that match molecular beams, one of them RPBE), the mean absolute error was 0.41 eV (46% of the mean size) in rev-vdW-DF2, 0.50 (55%) in r²SCAN+rVV10, 0.35 (39%) in optB88-vdW and 0.16 (18%) in RPBE. On average rev-vdW-DF2 put the 7 from the gas 0.56 eV (77%) too low, the 5 splittings on the surface 0.29 eV (31%) too low and the 3 recombinations 0.28 eV (22%) too high. In rev-vdW-DF2, 29 differences between them of over 0.2 eV (0.87 on average) were 58% off, and 86% had the right sign. So rev-vdW-DF2 missed our pass mark (0.2 eV and 25%, with differences under 50% off and 85% right in sign). RPBE met it. Trends between faces are barely tested. No measured case had a halogen, a precursor or a large ligand, or was on Mo or a silicide.", "In all 26 whole reactions that were checked against tabulated enthalpies (of metal halides, carbonyls and RuO₄), all four methods put the way from the gaseous precursor to the film too far uphill, by a mean 1.6 to 1.9 eV a molecule (47% to 57% of the mean size). Their spread doesn't show this error, and how it's shared among the steps is unknown.", "A random 162 steps were searched again on PET-MAD alone, about three times as hard and from another seed. In rev-vdW-DF2 its top was over 0.1 eV lower (about 14% of a typical barrier) in 24, and that much higher in 11. Only 10 of the lower ones were converged saddles that lead to the products, and those were at most 0.5 eV lower.", "As a test of the program alone, VASP made r²SCAN+rVV10 single points on the same structures for 1099 steps of smaller fragments without spin. Its barriers differed from our DFT code's by a mean 0.004 eV (0.6% of their mean size), and by at most 0.03."], "outcome": "The top is a saddle that was converged on DFT's forces, with a negative curvature along its mode. DFT relaxations from its two sides gave the structures before and after it. Those could stop at 0.05 eV/Å, so either may be a shelf and no true minimum. It's the highest point of a path of several stages, not all of which DFT followed.", "top_above_the_reactants_eV": {"r²SCAN+rVV10": 1.37, "optB88-vdW": 1.42, "RPBE": 1.67}, "reaction_energy_eV": {"rev-vdW-DF2": 0.39, "r²SCAN+rVV10": 0.52, "optB88-vdW": 0.34, "RPBE": 0.11, "range": "0.41 eV, 121% of their mean size (0.18 eV without RPBE)", "signs": "agree"}, "rates": {"about": "By transition-state theory, at kT/h over the highest in free energy of the top and the two sides, with no tunnelling, diffusion or count of equivalent paths. Where two fragments meet, a constant is per site, and is to be multiplied by both coverages. The adsorbate's atoms vibrate harmonically on a rigid slab, with imaginary modes and those under 50 cm⁻¹ raised to that, which understates the entropy of what is loosely bound.", "°C": [200, 300, 400], "forward": {"rev-vdW-DF2_zero_point_change_to_the_top_eV": -0.01, "rev-vdW-DF2_prefactor_over_the_top_at_300_°C_per_s": "5.9e+12", "log10_rate_constant_per_s": {"rev-vdW-DF2": [-1.4, 1.1, 2.9], "r²SCAN+rVV10": [-1.7, 0.8, 2.6], "optB88-vdW": [-2.3, 0.3, 2.2], "RPBE": [-4.9, -1.8, 0.4], "range": [3.5, 2.9, 2.5], "range_without_RPBE": [0.9, 0.8, 0.7]}}, "backward": {"rev-vdW-DF2_zero_point_change_to_the_top_eV": -0.09, "rev-vdW-DF2_prefactor_over_the_top_at_300_°C_per_s": "2.5e+09", "log10_rate_constant_per_s": {"rev-vdW-DF2": [0.4, 1.9, 3.0], "r²SCAN+rVV10": [1.5, 2.8, 3.7], "optB88-vdW": [-1.1, 0.7, 2.0], "RPBE": [-6.1, -3.4, -1.6], "range": [7.6, 6.2, 5.3], "range_without_RPBE": [2.6, 2.1, 1.7]}}}, "in_rev-vdW-DF2": {"apart": {"WO2(CH3)Cl*": "W to 4 W; Cl to 1 W; O to 1 W (×2)", "H*": "H to 3 W", "WO2Cl*": "W to 4 W; O to 1 W; O to 3 W", "CH4*": "no bond to the slab"}, "along_the_path": {"before": {"eV_against_the_top_on_the_structures_mesh": -0.86, "parting_W1–C2_Å": 2.14, "forming_C2–H9_Å": 3.02, "bonded": "W to 4 W; Cl to 1 W; O to 3 W; O to 2 W; H to 3 W"}, "top": {"eV_against_the_top_on_the_structures_mesh": 0.0, "parting_W1–C2_Å": 2.29, "forming_C2–H9_Å": 1.47, "bonded": "W to 4 W; Cl to 1 W; O to 3 W; O to 2 W"}, "after": {"eV_against_the_top_on_the_structures_mesh": -0.56, "parting_W1–C2_Å": 2.96, "forming_C2–H9_Å": 1.1, "bonded": "W to 4 W; Cl to 1 W; O to 3 W; O to 2 W"}}, "at_the_top": {"bonds_to_the_slab_Å": {"W1–W(s)": [2.44, 2.79, 2.87, 3.18], "Cl6–W(s)": [2.56], "O7–W(s)": [2.12, 2.16, 2.19], "O8–W(s)": [2.13, 2.18]}, "own_bonds_Å": {"W1–C2": 2.29, "C2–H3": 1.11, "C2–H4": 1.1, "C2–H5": 1.1, "W1–Cl6": 2.4, "W1–O7": 2.26, "W1–O8": 1.94, "W1–H9": 1.85}, "bader_charge_e": -1.87, "bader_charges_e": {"W1": 1.2, "C2": -0.3, "H3": 0.02, "H4": 0.04, "H5": 0.05, "Cl6": -0.57, "O7": -1.14, "O8": -1.12, "H9": -0.06}, "work_function_eV": {"clean": 5.02, "with_it": 4.44}, "d_band_centre_of_the_bonded_atoms_when_clean_eV": 0.0, "largest_move_of_a_slab_atom_Å": 0.17, "wavenumbers_cm-1": "973i 70 74 98 131 160 175 188 199 277 293 321 369 388 418 430 566 618 791 1011 1187 1384 1396 1599 2844 2991 3054", "structure_Å": "W1 0.00 0.00 2.03; C2 -0.75 -1.56 3.52; H3 -0.57 -0.78 4.29; H4 -1.82 -1.82 3.53; H5 -0.14 -2.43 3.79; Cl6 2.15 -0.82 2.70; O7 -2.16 0.05 1.37; O8 -0.36 1.88 1.72; H9 -0.67 -1.72 2.07; W(s) 1.90 -0.81 0.15; W(s) 1.02 1.79 0.03; W(s) -0.88 -0.97 -0.03; W(s) -1.81 1.83 0.15; W(s) -3.61 -0.80 0.08"}}, "run_times": ["a search for a fragment's poses with the learned potential PET-MAD (72 atoms): 416 s on 16 vCPUs (AMD EPYC).", "a search for a step's saddles with the learned potential PET-MAD (73 atoms): 1,076 s on 16 vCPUs (Intel Xeon).", "rev-vdW-DF2 search for a saddle and its ends in our DFT code, with the learned potential PET-MAD choosing the steps, 2 runs (73 atoms): 1,917 to 1,937 s each on 16 vCPUs (AMD EPYC, Intel Xeon).", "rev-vdW-DF2 relaxation of a slab in our DFT code (64 atoms): 78 s on 16 vCPUs (Intel Xeon).", "rev-vdW-DF2 single point on a slab in our DFT code, with a search for lower electronic states, 3 runs (64 to 73 atoms): 122 to 366 s each on 16 vCPUs (AMD EPYC, Intel Xeon).", "r²SCAN+rVV10 single point on a slab in our DFT code, with a search for lower electronic states, 2 runs (64 to 73 atoms): 151 to 177 s each on 16 vCPUs (AMD EPYC).", "optB88-vdW single point on a slab in our DFT code, with a search for lower electronic states, 2 runs (64 to 73 atoms): 45 to 78 s each on 16 vCPUs (AMD EPYC, Intel Xeon).", "RPBE single point on a slab in our DFT code, with a search for lower electronic states, 2 runs (64 to 73 atoms): 29 to 53 s each on 16 vCPUs (AMD EPYC, Intel Xeon).", "searches for saddles and their ends with a learned potential, and not DFT (73 atoms): 19 s on one shared H100.", "rev-vdW-DF2 force constants of an adsorbate by finite differences in our DFT code, 2 runs (73 atoms): 973 to 1,681 s each on 16 vCPUs (Intel Xeon)."]}